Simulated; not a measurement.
{"formula": "Sc2Zn3Ge", "space_group": "Pmm2", "property": "plasma frequency and Fermi velocity", "method": {"name": "r²SCAN", "program": "The DFT code and BoltzTraP2 26.3.1", "known_error": "In our tests on 28 metals, its plasma frequencies missed the measured ones by 13% in the median and were mostly too high, most of all in the magnets Fe and FeSn, at 1.7 and 2.6 times the measured."}, "notes": ["BoltzTraP2 interpolated the bands from 336 irreducible k-points. The sums over the Fermi surface are at 300 K, without spin–orbit coupling. The plasma frequency is Drude's, unscreened. All electrons are taken to have one mean free path λ, which isn't calculated. Correlations that make electrons heavier are left out.", "These are the figures of the magnetic order that is given, and can change much with that order."], "caution": "The crystal's structure or ground state is in some doubt; see the notes after the results.", "values": {"plasma_frequency_eV": 4.21, "rms_fermi_velocity_1e5_m_per_s": 4.48, "resistivity_times_mean_free_path_1e-16_ohm_m2": 13.4, "lowest_plasma_frequency_eV": 3.54, "highest_plasma_frequency_eV": 5.01, "resistivity_times_mean_free_path_along_best_axis_1e-16_ohm_m2": 9.78, "resistivity_times_mean_free_path_along_worst_axis_1e-16_ohm_m2": 20.1, "spin_polarisation_of_current_percent": -3}, "structure": {"cell": {"a": 3.267, "b": 4.271, "c": 7.369}, "sites": [["Sc", "1a", 0, 0, 0], ["Sc", "1b", 0, 0.5, 0.4888], ["Zn", "1c", 0.5, 0, 0.3361], ["Zn", "1c", 0.5, 0, 0.6659], ["Zn", "1d", 0.5, 0.5, 0.8198], ["Ge", "1d", 0.5, 0.5, 0.1575]], "relaxed_in": "r²SCAN", "starting_structure": "a calculated one from the Alexandria database"}, "ground_state": {"method": "r²SCAN", "program": "dft", "energy_above_hull_meV_per_atom": 78, "magnetic_order": "ferromagnetic", "kind_of_order_is_decided_in_this_method": false}, "notes_on_the_results": {"notes": ["The plasma frequency is 5.01 eV along a, 3.95 along b and 3.54 along c, with a root mean square of 4.21.", "The resistivity times λ is 9.78 × 10⁻¹⁶ Ω m² along a, 14.0 along b and 20.1 along c, with a harmonic mean of 13.4.", "The mean plasma frequency is 2.93 eV for the majority spin and 3.03 eV for the minority spin, which add in squares. In these sums the two spins have 0.28 and 0.30 states per eV and atom, with root-mean-square velocities of 4.45 and 4.52 × 10⁵ m/s. With one relaxation time, the current's spin polarisation is 3%, in favour of the minority spin.", "The remaining notes are on the crystal's structure and ground state.", "Another structure of this formula, one from Alexandria in space group Fmmm, lies 29 meV per atom below the crystal.", "The magnetic order is undecided, since the lowest states are too close to rank with confidence. DFT often gives a metal weak moments that the real one lacks, so this one's may not be real."]}, "run_times": {"this_property": ["r²SCAN single point with band energies, 3 runs (6 atoms, 880 k-points, spin-polarised): from 38 s (bands at 320 k-points) to 42 s (bands at 135 k-points) on 16 vCPUs (Intel Xeon), summing to 2.0 min.", "BoltzTraP2, band interpolation and Boltzmann transport, 2 runs (6 atoms, 8 bands): 12 s (135 irreducible k-points) and 14 s (336 irreducible k-points) on 4 vCPUs (AMD EPYC).", "Together these used 33 vCPU-minutes."]}}